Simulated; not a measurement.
{"formula": "Ni2InSe3", "space_group": "P-3m1", "property": "Bader charges", "method": {"name": "r²SCAN, with Bader's analysis of the density", "program": "our DFT code", "known_error": "In our tests on over 100 crystals, our DFT code's and VASP's mean charges of an element differed by 0.01 e in the median, and by about 0.3 e at most, in perchlorates, where our DFT code's match a calculation with all the electrons."}, "notes": ["Sites are numbered by element in the order of the structure's list, and are given only where an element's atoms differ by 0.05 e or more.", "A Bader charge is not an oxidation state: in a salt it's usually smaller, and in an alloy it also counts how the atoms share the space.", "Our own script averages the atoms' charges, and gives any maximum of the density on a bond between two like atoms of a non-metal or metalloid to those atoms.", "Electrons between the atoms, as in an electride, count as an atom's unless the density has a maximum there.", "The remaining notes are on the crystal's structure and ground state.", "Without a U, r²SCAN can turn an insulating sulfide or selenide with moments into a metal, as r²SCAN did GaV₄S₈ in our tests, though most such metals had no gap in HSE06 either.", "r²SCAN can give a metal moments that are too large, or that the real one lacks, and can choose the wrong order."], "caution": "The crystal's structure or ground state is in some doubt; see the notes after the results.", "structure": {"cell": {"a": 7.129, "c": 5.191}, "sites": [["Ni", "1a", 0, 0, 0], ["Ni", "3e", 0.5, 0, 0], ["In", "2d", "1/3", "2/3", 0.3521], ["Se", "6i", 0.174, 0.826, 0.7669]], "relaxed_in": "r²SCAN", "starting_structure": "a calculated one from the Alexandria database"}, "values": {"mean_charges_e": {"Ni": 0.35, "In": 0.78, "Se": -0.49}, "charges_of_unlike_sites_e": {"Ni1": 0.6, "Ni2": 0.27}, "mean_basin_volumes_Å3": {"Ni": 11.9, "In": 20.4, "Se": 23.3}}, "ground_state": {"method": "r²SCAN", "program": "our DFT code", "energy_above_hull_meV_per_atom": 56, "magnetic_order": "antiferromagnetic", "kind_of_order_is_decided_in_this_method": false}, "notes_on_the_results": {"notes": ["The remaining notes are on the crystal's structure and ground state.", "The magnetic order is undecided, since the states that were compared may fill their orbitals differently.", "Against the structure on which the magnetic orders were first compared, the lowest one's relaxation strains the crystal by up to 1.5% and shifts atoms by up to 0.04 Å."]}, "run_times": {"this_property": ["Our DFT code, r²SCAN single point with Bader charges (24 atoms, 240 k-points, spin-polarised): 3.9 min on 16 vCPUs (Intel Xeon)."]}}